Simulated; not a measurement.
{"formula": "LaPdSi3", "space_group": "I4mm", "property": "orbital make-up of the electronic states", "method": {"name": "r²SCAN, with Löwdin's projections of the states", "program": "our DFT code", "known_error": "In our tests on 61 crystals, our DFT code and VASP agreed within 0.05 eV on a centre and 1 point on a share nine times in ten, but another choice of orbitals often changes a share by 10 to 60% of itself, and typically moves a centre by 0.1 eV, or by 0.3 for an early metal's d and 0.7 for a metal's p."}, "notes": ["Our DFT code projects the states on free atoms' orbitals, made orthogonal by Löwdin's method, and our own script averages over energy, so counts and shares are approximate.", "A shell's centre is the mean energy of the middle 80% of its filled states, over all its element's atoms, and its marks are the means around their 10% and 90% points. Its count includes its share of the bonds, so a formally empty shell has one too.", "Energies are from the Fermi level, and states are counted down to −12 eV, or −17 for La 5d and Si 3p. A shell may have gaps between its marks, so its centre is a mean and needn't be a level. Weight in a distant band can pull a mark far out, and the centre too.", "Densities of states are of both spins, and are converged to about 5%, except beside narrow peaks and in dips. Those at the Fermi level are averaged over about 0.1 eV, so beside a steep edge they take in its tail.", "The rest of the states lies in shells that aren't named, such as most elements' outer s, or in no orbital, as between the atoms. Most metals' empty p shells aren't projected on, so their neighbours' counts and shares take in part of that weight.", "The d shell of La is wide enough to take in part of the neighbours' states, so its weight in the filled states and at the Fermi level can be too high.", "The f shell of La is empty in the free atom, so its count is mixed in from other states, and its weight in the filled states and at the Fermi level depends much on the projection."], "values": {"filled_shells": {"La 5d": {"electrons_per_atom": 2.2, "centre_eV": -3.42, "lower_mark_eV": -8.8, "upper_mark_eV": -0.8}, "La 4f": {"electrons_per_atom": 0.2, "centre_eV": -1.88, "lower_mark_eV": -5.9, "upper_mark_eV": -0.2}, "Pd 4d": {"electrons_per_atom": 9.2, "centre_eV": -4.55, "lower_mark_eV": -6.1, "upper_mark_eV": -2.7}, "Si 3p": {"electrons_per_atom": 2.7, "centre_eV": -3.9, "lower_mark_eV": -8.3, "upper_mark_eV": -1.0}}, "states_at_the_fermi_level_per_eV_per_atom": 0.25, "mean_states_per_eV_per_atom_in_ranges_from_the_fermi_level": {"−1.5 to 0 eV": 0.33, "−0.3 to 0 eV": 0.3, "0 to 0.3 eV": 0.22, "0 to 1.5 eV": 0.38}, "shares_at_the_fermi_level_percent": {"Si 3p": 46, "La 5d": 19, "Pd 4d": 9, "La 4f": 7, "the rest": 18}, "states_at_the_fermi_level_per_eV_per_atom_of_its_element": {"La 5d": 0.24, "La 4f": 0.093, "Pd 4d": 0.11, "Si 3p": 0.2}}, "structure": {"cell": {"a": 4.35, "c": 9.712}, "sites": [["La", "2a", 0, 0, 0], ["Pd", "2a", 0, 0, 0.3522], ["Si", "2a", 0, 0, 0.6046], ["Si", "4b", 0, 0.5, 0.2394]], "relaxed_in": "r²SCAN", "starting_structure": "a calculated one from the Open Quantum Materials Database"}, "ground_state": {"method": "r²SCAN", "program": "our DFT code", "energy_above_hull_meV_per_atom": 5, "magnetic_order": "none"}, "notes_on_the_results": {"notes": ["Within 1.5 eV of the Fermi level the density of states, per eV and atom and averaged over about 0.1 eV, is highest (0.78) at the upper end of that range. Within 1.5 eV of the Fermi level it is lowest (0.21) at +0.20 eV."]}, "run_times": {"this_property": ["Our DFT code, r²SCAN single point with density of states (5 atoms, 9×9×9 k-mesh, 17×17×17 k-mesh for the density of states): 49 s on 4 vCPUs (AMD EPYC)."]}}